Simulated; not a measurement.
{"formula": "Y2UAs3", "space_group": "I4/mmm", "property": "relaxed structure and formation energy", "method": {"name": "r²SCAN", "program": "dft", "known_error": "On compounds of Pa to Cm in our tests, with or without rVV10, it missed over 50 measured formation enthalpies by 0.07 to 0.08 eV per atom and 147 volumes by 2.2% on average. Its competing phases and elements may have used any of our builds. Put on one zero, their energies agreed within 0.13 meV per atom in nine of ten, but about one magnetic run in fifty ended in another state."}, "notes": ["A learned potential took the relaxation's first steps, and DFT finished it. No distortion of lower symmetry was looked for, except any that an order of spins or orbitals brings, so the crystal may be unstable against one.", "The values with spin–orbit coupling rest on a further run, with no atom moved and the spins started along c. All the others leave it out. With Pa to Cm we haven't tested the coupling's effect on the formation energy against measurement, and it can differ much between functionals and between programs.", "The hull is built from a list of measured and predicted phases of these elements, in the same method. Most of those were relaxed by a learned potential and then loosely by DFT, which in a few left the potential's cell as it was.", "In our tests the cohesive energies of 22 transition metals missed by 0.4 eV per atom on average, and a compound carries its elements' errors in proportion.", "In our tests the cohesive energies of Th to Cm missed by up to 1 eV per atom.", "The states at the Fermi level are averaged over about 0.1 eV.", "A label such as As1 counts that element's sites, in the structure's order.", "Our list of phases has no other structure of this formula, so none was compared.", "A partly filled 5f shell has several states in r²SCAN, and a calculation can end in one that is up to 0.1 eV per atom above the lowest, with another gap and another ranking of the magnetic orders. In our tests, r²SCAN's volumes for metals with moments on uranium ran from 4% too small to 7% too large.", "The moments on uranium are the spins alone, without the orbital moment, which opposes the spin and is usually as large or larger. The real moments on uranium, and their order, may be quite different, and in many such metals they vanish.", "Uranium has no stable isotope, so this crystal is radioactive.", "r²SCAN can give a metal moments that are too large, or that the real one lacks, and can choose the wrong order."], "caution": "Some of these results are doubtful; see the notes after them.", "structure": {"cell": {"a": 4.139, "c": 17.478}, "sites": [["Y", "4e", 0, 0, 0.3326], ["U", "2a", 0, 0, 0], ["As", "2b", 0, 0, 0.5], ["As", "4e", 0, 0, 0.1665]], "relaxed_in": "r²SCAN", "before_relaxation": {"source": "a calculated one from the Alexandria database", "space_group": "I4/mmm", "cell": {"a": 4.113, "c": 17.374}, "sites": [["Y", "4e", 0, 0, 0.3322], ["U", "2a", 0, 0, 0], ["As", "2b", 0, 0, 0.5], ["As", "4e", 0, 0, 0.165]]}}, "values": {"formation_energy_eV_per_atom": -1.606, "energy_above_hull_meV_per_atom": 11, "cohesive_energy_eV_per_atom": 5.33, "band_gap_eV": 0.0, "states_at_fermi_level_per_eV_per_atom": 0.29, "unenhanced_sommerfeld_coefficient_mJ_per_K2_per_mol_of_atoms": 0.69, "density_g_per_cm3": 7.11, "volume_Å3_per_atom": 24.95, "magnetic_order": "ferromagnetic", "kind_of_order_is_decided_in_this_method": false, "net_moment_μB_per_formula_unit": 2.67, "formation_energy_with_spin_orbit_eV_per_atom": -1.608, "band_gap_with_spin_orbit_eV": 0.0, "states_at_fermi_level_with_spin_orbit_per_eV_per_atom": 0.34, "dimensions_of_bonding": 3, "is_polar": false, "nearest_neighbours_Å": {"Y–As": 2.9, "U–As": 2.91}, "neighbours": {"Y": "6 As (1 at 2.90 and 5 at 2.93 Å) [YAs₆ octahedron]", "U": "6 As (2 at 2.91 and 4 at 2.93 Å) [UAs₆ octahedron]", "As1": "2 Y at 2.93 Å and 4 U at 2.93 Å", "As2": "5 Y (1 at 2.90 and 4 at 2.93 Å) and 1 U at 2.91 Å"}, "lowest_mixture_of_other_formulas": [{"formula": "YUAs2", "space_group": "R-3m", "share_of_atoms": 0.667, "formation_energy_eV_per_atom": -1.518, "structure_is_by_analogy": true}, {"formula": "YAs", "space_group": "Fm-3m", "share_of_atoms": 0.333, "formation_energy_eV_per_atom": -1.816, "structure_is_from": "the Materials Project"}], "energy_above_that_mixture_meV_per_atom": 11}, "notes_on_the_results": {"notes": ["Through its 6 As, Y shares edges with 8 Y and 4 U, and corners with 5 Y (Y–As–Y 179 to 180°) and 1 U. Through its 6 As, U shares edges with 8 Y and 4 U, and corners with 2 Y and 4 U (U–As–U 180°).", "The formation energy is relative to hcp Y (ferromagnetic in r²SCAN, unlike the real metal; the moments lower that metal by about 40 meV per Y atom), α-U and black As (not its usual form).", "The magnetic order is undecided, since an order that lay near or below parallel spins in rougher runs has no final run on this structure.", "Its electrons could fill whole bands, but these overlap the next by at least 1.05 eV. DFT can miss strong correlation in the 5f bands of uranium, so the real states at the Fermi level may be quite different."]}, "run_times": {"relaxation_and_ground_state": ["The learned potential PET-OMat, first guess at the structure, which DFT may not use (6 atoms): 6 s on 4 vCPUs (AMD EPYC).", "r²SCAN single point, 8 runs (spin-polarised): from 18 s (6 atoms, 64 k-points) to 53 s (6 atoms, 576 k-points) on 4 vCPUs (Intel Xeon), summing to 4.5 min.", "r²SCAN single point, 3 runs (12 atoms, spin-polarised): from 13 s (100 k-points, light settings) to 86 s (288 k-points) on 16 vCPUs (Intel Xeon), summing to 2.5 min.", "r²SCAN relaxation, 4 runs (spin-polarised): from 59 s (6 atoms, 243 k-points, 5 steps) to 2.7 min (12 atoms, 288 k-points, 4 steps) on 16 vCPUs (Intel Xeon), summing to 7.2 min.", "r²SCAN single point (6 atoms, 243 k-points, light settings): 7 s on 4 vCPUs (Intel Xeon).", "r²SCAN single point with band energies (6 atoms, 576 k-points, bands at 255 k-points, spin-polarised): 47 s on 16 vCPUs (Intel Xeon).", "r²SCAN single point with density of states (6 atoms, 135 k-points, 1,080-point k-mesh for the density of states, spin-polarised): 19 s on 16 vCPUs (Intel Xeon).", "r²SCAN+SOC single point with density of states (6 atoms, 135 k-points, 1,080-point k-mesh for the density of states): 1.9 min on 16 vCPUs (Intel Xeon).", "Together these used 3.7 vCPU-hours."]}}